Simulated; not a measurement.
{"fragment": "HCOO", "formula": "CHO2", "face": "Ru(0001)", "about": "Part of a network of reactions for the thermal atomic layer deposition of Ru on itself. The slab was cut from the crystal at rev-vdW-DF2's lattice (a = 2.711, c = 4.276 Å), and is 6.4 Å thick, with its lowest 50% of atoms held. In rev-vdW-DF2's tests of this slab with Cl, CO and an adatom, a finer k-mesh than the energies' moved an energy of adsorption by up to 0.01 eV (0.5%), a wider cell (where the site was the same) by 0.01 eV (0.6%), and more held layers by 0.07 eV (3.3%), where the percentages are of those energies' mean size.", "method": "Plane-wave PAW DFT. rev-vdW-DF2 made the structures and vibrations, from starts that learned potentials proposed, and r²SCAN+rVV10, optB88-vdW and RPBE are single points on those structures. optB88-vdW is close kin to rev-vdW-DF2, so their agreement shows little, and RPBE has no dispersion, so it binds large fragments too weakly. A star marks what is adsorbed. Each fragment is alone in its cell on a clean face, where a film that grows is crowded and rough. Energies are electronic, with no zero-point energy unless they say so. The slab is Ru64, with its lowest 32 atoms held, in a cell of 1.02 nm² by 22.5 Å, with a dipole correction. Its k-mesh is 2×2 shifted for structures and 3×3 shifted for energies, which are extrapolated from a Gaussian smearing of 0.2 eV. Each energy had a search for lower electronic states. rev-vdW-DF2's also tested for a magnet, and the other methods have spin only where it found one. Free molecules and solids were relaxed in rev-vdW-DF2 too, in cells and meshes of their own, and each method has one cutoff for them and the slab. Atoms count as bonded within 1.22 times the sum of their covalent radii plus 0.1 Å, and hollows of different stacking aren't told apart. Wavenumbers are with the slab held still, so by the reduced mass the stretch of a bond to one of its atoms is too low, by up to about half where that atom is much the lighter.", "search": "The learned potential PET-MAD relaxed 48 starts, which were made by docking it at random sites. It then tried 32 changes to the lowest. Another learned potential relaxed 96 more starts. DFT relaxed 2 of the proposed structures.", "known_errors": ["Against 9 binding energies of H, O and small molecules on Ru, Rh and Ir, derived from measurements, the mean absolute error was 0.33 eV (29% of the mean size) in rev-vdW-DF2, 0.49 (43%) in r²SCAN+rVV10, 0.33 (29%) in optB88-vdW and 0.29 (25%) in RPBE. In rev-vdW-DF2, all of them were too strong. RPBE's error is mostly that of NH₃ and two alkanes, which it binds too weakly or not at all. In rev-vdW-DF2, 7 differences between them of over 0.2 eV (0.61 on average) were 25% off, and 100% had the right sign. So rev-vdW-DF2 missed our pass mark (0.2 eV and 25%, with differences under 50% off and 85% right in sign). Trends between faces are barely tested. No measured case had a halogen, a precursor or a large ligand, or was on Mo or a compound.", "A random 75 early fragments were searched again, about three times as hard and from another seed. In rev-vdW-DF2 that found a state over 0.1 eV lower (3% of a mean formation energy) in 6 of them, by at most 0.8 eV. The larger ones among them had had about 50 to 65 starts on PET-MAD, where later ones have 112."], "formation_energy_eV": {"reaction": "2 H2O(g) + CH4(g) → HCOO* + 3.5 H2(g)", "rev-vdW-DF2": 0.67, "r²SCAN+rVV10": 0.73, "optB88-vdW": 0.54, "RPBE": 1.57, "range": "1.03 eV, 117% of their mean size (0.19 eV without RPBE)", "signs": "agree"}, "in_rev-vdW-DF2": {"bonded": "O to 1 Ru (×2)", "bonds_to_the_slab_Å": {"O1–Ru(s)": [2.11], "O4–Ru(s)": [2.11]}, "own_bonds_Å": {"O1–C2": 1.27, "C2–H3": 1.1, "C2–O4": 1.27}, "bader_charge_e": -0.59, "bader_charges_e": {"O1": -1.12, "C2": 1.57, "H3": 0.08, "O4": -1.12}, "work_function_eV": {"clean": 5.3, "with_it": 4.96}, "d_band_centre_of_the_bonded_atoms_when_clean_eV": -1.46, "largest_move_of_a_slab_atom_Å": 0.06, "wavenumbers_cm-1": "84 115 129 315 321 348 738 955 1297 1321 1483 2962", "structure_Å": "O1 0.00 0.00 2.13; C2 0.57 -0.98 2.69; H3 0.58 -0.98 3.80; O4 1.12 -1.98 2.13; Ru(s) -0.12 0.18 0.03; Ru(s) 1.23 -2.16 0.03"}, "run_times": ["a search for a fragment's poses with the learned potential PET-MAD (68 atoms): 210 s on 16 vCPUs (AMD EPYC).", "relaxations with a learned potential, and not DFT (68 atoms): 10 s on one shared H100.", "rev-vdW-DF2 relaxation of a slab, 3 runs (64 to 68 atoms): 29 to 83 s each on 16 vCPUs (AMD EPYC).", "rev-vdW-DF2 single point on a slab, with a search for lower electronic states, 3 runs (64 to 68 atoms): 16 to 310 s each on 16 vCPUs (AMD EPYC).", "r²SCAN+rVV10 single point on a slab, with a search for lower electronic states, 2 runs (64 to 68 atoms): 96 to 130 s each on 16 vCPUs (AMD EPYC).", "optB88-vdW single point on a slab, with a search for lower electronic states, 2 runs (64 to 68 atoms): 32 to 52 s each on 16 vCPUs (AMD EPYC).", "RPBE single point on a slab, with a search for lower electronic states, 2 runs (64 to 68 atoms): 24 to 31 s each on 16 vCPUs (AMD EPYC).", "rev-vdW-DF2 force constants of an adsorbate by finite differences in the DFT code (68 atoms): 254 s on 16 vCPUs (AMD EPYC)."]}